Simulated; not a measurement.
{"formula": "CsPO2S", "space_group": "P-1", "property": "electric field gradients and quadrupole couplings", "method": {"name": "r²SCAN+rVV10", "program": "dft", "known_error": "In our tests on 74 crystals, 83 quadrupole couplings of various elements lay typically 10% from the measured ones, and within 25% four times in five, though small ones can be far off."}, "notes": ["The gradients are for atoms at rest. Vzz is the tensor's principal value of largest size. A coupling is the size of eQVzz/h, for the isotope's tabulated quadrupole moment Q (Stone, IAEA, INDC(NDS)-0833, 2021). A site's number counts its element's sites in the structure's order.", "The remaining notes are on the crystal's structure and ground state.", "The gap in r²SCAN+rVV10 is typically 20 to 30% too narrow, by our tests."], "values": {"sites": {"Cs1": {"Vzz_1e21_V_per_m2": 8.96, "asymmetry": 0.65, "isotope": "133Cs", "quadrupole_coupling_size_MHz": 0.743, "highest_NQR_line_MHz": 0.152}, "Cs2": {"Vzz_1e21_V_per_m2": 8.33, "asymmetry": 0.56, "isotope": "133Cs", "quadrupole_coupling_size_MHz": 0.691, "highest_NQR_line_MHz": 0.143}, "P1": {"Vzz_1e21_V_per_m2": -8.33, "asymmetry": 0.67}, "P2": {"Vzz_1e21_V_per_m2": -7.9, "asymmetry": 0.54}, "O1": {"Vzz_1e21_V_per_m2": 7.54, "asymmetry": 0.34, "Vzz_axis": "towards a neighbouring P", "isotope": "17O", "quadrupole_coupling_size_MHz": 4.67, "highest_NQR_line_MHz": 1.37}, "O2": {"Vzz_1e21_V_per_m2": 13.0, "asymmetry": 0.45, "Vzz_axis": "at 27° to its shortest bond (to P)", "isotope": "17O", "quadrupole_coupling_size_MHz": 8.05, "highest_NQR_line_MHz": 2.33}, "O3": {"Vzz_1e21_V_per_m2": 13.3, "asymmetry": 0.34, "Vzz_axis": "at 24° to its shortest bond (to P)", "isotope": "17O", "quadrupole_coupling_size_MHz": 8.23, "highest_NQR_line_MHz": 2.42}, "O4": {"Vzz_1e21_V_per_m2": 7.54, "asymmetry": 0.19, "Vzz_axis": "towards a neighbouring P", "isotope": "17O", "quadrupole_coupling_size_MHz": 4.66, "highest_NQR_line_MHz": 1.39}, "S1": {"Vzz_1e21_V_per_m2": 18.3, "asymmetry": 0.07, "isotope": "33S", "quadrupole_coupling_size_MHz": 30.8, "highest_NQR_line_MHz": 15.4}, "S2": {"Vzz_1e21_V_per_m2": 17.9, "asymmetry": 0.1, "isotope": "33S", "quadrupole_coupling_size_MHz": 30.0, "highest_NQR_line_MHz": 15.0}}}, "structure": {"cell": {"a": 7.616, "b": 7.843, "c": 8.548, "alpha": 83.96, "beta": 65.77, "gamma": 76.32}, "sites": [["Cs", "2i", 0.1475, 0.168, 0.129], ["Cs", "2i", 0.3387, 0.6368, 0.3411], ["P", "2i", 0.2129, 0.197, 0.5832], ["P", "2i", 0.4232, 0.9065, 0.7322], ["O", "2i", 0.0845, 0.1873, 0.4945], ["O", "2i", 0.2425, 0.0073, 0.6792], ["O", "2i", 0.4369, 0.2001, 0.4456], ["O", "2i", 0.4799, 0.965, 0.2368], ["S", "2i", 0.1388, 0.3915, 0.7403], ["S", "2i", 0.3218, 0.7359, 0.9126]], "relaxed_in": "r²SCAN+rVV10", "starting_structure": "a calculated one from the Materials Project"}, "ground_state": {"method": "r²SCAN+rVV10", "program": "dft", "energy_above_hull_meV_per_atom": 15, "magnetic_order": "none"}, "notes_on_the_results": {"notes": ["By Löwdin's projections, O1's p orbital along the axis of Vzz holds 1.54 electrons, and the two across it 1.73 each on average; O2's p orbital along the axis of Vzz holds 1.46 electrons, and the two across it 1.79 each on average; O3's p orbital along the axis of Vzz holds 1.46 electrons, and the two across it 1.80 each on average. These counts move charge from anions to cations, so they compare only between sites with like neighbours, and to about 0.03 electron. In our tests such counts followed large changes of a gradient, but not always those of about 10%."]}, "run_times": {"this_property": ["r²SCAN+rVV10 single point with electric field gradients (20 atoms, 120 k-points): 23 s on 16 vCPUs (AMD EPYC).", "r²SCAN+rVV10 single point (20 atoms, 120 k-points): 30 s on 16 vCPUs (AMD EPYC).", "Together these used 14 vCPU-minutes."]}}